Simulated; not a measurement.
{"formula": "CrSb2", "space_group": "Pnnm", "property": "Raman spectrum", "method": {"name": "harmonic modes at Γ, from force constants by displacements in r²SCAN", "program": "The DFT code, with our own scripts for the modes and their symmetries", "known_error": "In our tests on 8 metals, half of 23 measured Raman lines were met within 2.1%, but three were 13 to 15% off."}, "notes": ["Only a few kinds of bond are examined in naming a mode's motion, so it may also stretch others.", "The lines' areas aren't calculated.", "The magnetic order has less symmetry than the atoms, and the modes are averaged over its domains, so any splitting that it causes is left out.", "Scattering by magnons is left out.", "The k-points can move a metal's low modes far: in our tests a denser mesh raised one by half in one metal, and made a large imaginary one real in another.", "The values leave out spin–orbit coupling.", "The remaining notes are on the crystal's structure and ground state.", "r²SCAN puts the magnetic metals Cr, Fe and Co too low in energy beside many of their compounds, so one that has been made can seem unstable, most of all where that element is among its competing phases.", "r²SCAN can give a metal moments that are too large, or that the real one lacks, and can choose the wrong order.", "r²SCAN's large moments on Cr made several metals' volumes over 5% too large in our tests."], "caution": "Some of these results are doubtful; see the notes after them.", "structure": {"cell": {"a": 6.086, "b": 6.952, "c": 3.323}, "sites": [["Cr", "2a", 0, 0, 0], ["Sb", "4g", 0.1766, 0.3649, 0]], "relaxed_in": "r²SCAN", "starting_structure": "a measured one from the Crystallography Open Database"}, "values": {"lines_allowed_by_symmetry": 6, "strongest_line_cm-1": null, "strongest_line_percent_of_area": null, "strongest_line_efficiency_1e-9_per_cm_per_sr": null, "total_efficiency_1e-9_per_cm_per_sr": null, "lines": [{"frequency_cm-1": 87, "symmetry": "B3g", "kinetic_energy_and_motion": "Sb 100%"}, {"frequency_cm-1": 87, "symmetry": "B2g", "kinetic_energy_and_motion": "Sb 100%"}, {"frequency_cm-1": 132, "symmetry": "B1g", "kinetic_energy_and_motion": "Sb 100%"}, {"frequency_cm-1": 142, "symmetry": "Ag", "kinetic_energy_and_motion": "Sb 100%"}, {"frequency_cm-1": 159, "symmetry": "Ag", "kinetic_energy_and_motion": "Sb 100%; stretches Sb–Sb"}, {"frequency_cm-1": 171, "symmetry": "B1g", "kinetic_energy_and_motion": "Sb 100%; stretches Sb–Sb"}], "optical_modes_by_where_symmetry_allows_them": {"Raman": "2Ag + 2B1g + B2g + B3g", "infrared": "B1u + 3B2u + 3B3u", "neither Raman nor infrared": "2Au"}}, "ground_state": {"method": "r²SCAN", "program": "dft", "energy_above_hull_meV_per_atom": 16, "magnetic_order": "antiferromagnetic"}, "notes_on_the_results": {"notes": ["In r²SCAN the crystal has no gap, so any laser would be in resonance.", "A separate calculation of its harmonic spectrum, by frozen waves, found no imaginary mode at its own wavevectors.", "The remaining notes are on the crystal's structure and ground state.", "In its magnetic order, a distortion strains the crystal by up to 0.2% and shifts atoms by up to 0.02 Å, which is averaged out in the structure that is given."]}, "run_times": {"this_property": ["r²SCAN finite-difference Γ-point phonons with their ground state (12 atoms, 308 k-points, spin-polarised): 31 min on 16 vCPUs (Intel Xeon)."]}}